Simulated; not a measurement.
{"formula": "Y2NiC4", "space_group": "Ibam", "property": "plasma frequency and Fermi velocity", "method": {"name": "r²SCAN", "program": "The DFT code and BoltzTraP2 26.3.1", "known_error": "In our tests on 28 metals, its plasma frequencies missed the measured ones by 13% in the median and were mostly too high, most of all in the magnets Fe and FeSn, at 1.7 and 2.6 times the measured."}, "notes": ["BoltzTraP2 interpolated the bands from 200 irreducible k-points. The sums over the Fermi surface are at 300 K, without spin–orbit coupling. The plasma frequency is Drude's, unscreened. All electrons are taken to have one mean free path λ, which isn't calculated. Correlations that make electrons heavier are left out."], "values": {"plasma_frequency_eV": 2.66, "rms_fermi_velocity_1e5_m_per_s": 4.17, "resistivity_times_mean_free_path_1e-16_ohm_m2": 30.9, "lowest_plasma_frequency_eV": 1.91, "highest_plasma_frequency_eV": 2.99, "resistivity_times_mean_free_path_along_best_axis_1e-16_ohm_m2": 26.3, "resistivity_times_mean_free_path_along_worst_axis_1e-16_ohm_m2": 45.2}, "structure": {"cell": {"a": 7.403, "b": 9.715, "c": 5.053}, "sites": [["Y", "8j", 0.166, 0.3571, 0], ["Ni", "4a", 0, 0, 0.25], ["C", "8j", 0.1558, 0.6264, 0], ["C", "8j", 0.1722, 0.0845, 0]], "relaxed_in": "r²SCAN", "starting_structure": "a calculated one from the Open Quantum Materials Database"}, "ground_state": {"method": "r²SCAN", "program": "dft", "energy_above_hull_meV_per_atom": 53, "magnetic_order": "none"}, "notes_on_the_results": {"notes": ["The plasma frequency is 2.99 eV along a, 2.95 along b and 1.91 along c, with a root mean square of 2.66. On their own k-mesh, these sums have 0.20 states per eV and atom at the Fermi level.", "The resistivity times λ is 26.3 × 10⁻¹⁶ Ω m² along a, 27.0 along b and 45.2 along c, with a harmonic mean of 30.9."]}, "run_times": {"this_property": ["r²SCAN single point with band energies, 3 runs (14 atoms, 256 k-points): from 10 s (bands at 200 k-points) to 13 s (bands at 320 k-points) on 16 vCPUs (AMD EPYC), summing to 34 s.", "BoltzTraP2, band interpolation and Boltzmann transport, 2 runs (14 atoms, 4 bands): 3 s (100 irreducible k-points) and 3 s (200 irreducible k-points) on 4 vCPUs (AMD EPYC).", "Together these used 9.5 vCPU-minutes."]}}